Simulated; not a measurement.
{"formula": "TlCoZrS3", "space_group": "P2_1/m", "property": "altermagnetism and spin splitting", "method": {"name": "r²SCAN", "program": "dft", "known_error": "Its classing of a given order agreed with a second analysis for all 137 antiferromagnets in our tests, so it is as sure as the calculated order and structure."}, "notes": ["These values belong to the calculated collinear order, which may well not be the real one, and another order would have others.", "In the calculated order, spins are opposed in all of the Co–Co pairs at 2.69 Å and in none at 3.69 Å. The real crystal's pattern can be another.", "The values leave out spin–orbit coupling.", "The remaining notes are on the crystal's structure and ground state.", "r²SCAN's large moments can open a gap in a chalcogenide or pnictide of Fe, Co or Ni that is really a metal, as FeSe is, though a real gap may also be over twice as wide.", "r²SCAN can choose the wrong magnetic order, or give one to a crystal that really has none."], "caution": "The crystal's structure or ground state is in some doubt; see the notes after the results.", "structure": {"cell": {"a": 8.539, "b": 3.687, "c": 9.286, "beta": 112}, "sites": [["Tl", "2e", 0.231, 0.25, 0.2464], ["Co", "2e", 0.0776, 0.25, 0.6093], ["Zr", "2e", 0.6909, 0.25, 0.1632], ["S", "2e", 0.1123, 0.25, 0.8648], ["S", "2e", 0.5329, 0.25, 0.8555], ["S", "2e", 0.7907, 0.25, 0.4542]], "relaxed_in": "r²SCAN", "starting_structure": "a calculated one from the Alexandria database"}, "values": {"is_altermagnet": false, "largest_spin_moment_within_a_sphere_μB": 1.75}, "ground_state": {"method": "r²SCAN", "program": "dft", "energy_above_hull_meV_per_atom": 0, "magnetic_order": "antiferromagnetic"}, "notes_on_the_results": {"notes": ["It isn't an altermagnet, since a translation takes one spin's atoms to the other's, which makes the two spins' bands the same at every k-point. None of the orders that were searched is one.", "The remaining notes are on the crystal's structure and ground state.", "Against the structure on which the magnetic orders were first compared, the lowest one's relaxation strains the crystal by up to 1.3% and shifts atoms by up to 0.11 Å."]}}